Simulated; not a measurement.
{"formula": "MgCdTe2", "space_group": "Pmc2_1", "property": "point defect", "of": {"defect": "interstitial H"}, "method": {"name": "r²SCAN+rVV10 supercell at one k-point, searched from several starting structures in PBEsol, corrected for its size, and set against HSE06's band edges", "program": "VASP 6.6.1, with our DFT code for the band edges and the permittivity, and pydefect 0.10.1 for the correction", "known_error": "Hydrogen's levels were 0.07 eV from measured ones on average in eight semiconductors; formation energies were 0.5 eV off for Schottky and Frenkel pairs, nearly all in halides, and a like calculation of neutral oxygen vacancies was 0.8 eV off."}, "notes": ["Charges from +1 to −1 were calculated, in a supercell of 48 atoms whose images lie 10.9 Å apart. There, at one mean-value k-point, away from Γ, VASP relaxed twelve defect structures with PBEsol, and then, with r²SCAN+rVV10, the best at each charge that the defect held. A relaxation stops, often at its first step in the second functional, once it is predicted to gain under 4 meV more in the first or 8 meV in the second, and that gain is counted. One that runs out of steps may have up to 50 meV left. The size correction (after Kumagai and Oba) uses a static permittivity of 8.3 to 8.8 by axis.", "H₂ is taken as no richer than at 1000 K and 1 bar, and all else is at 0 K.", "Only its likeliest places were calculated, so a lower one may have been missed. Only the nearest neighbours are listed, so longer bonds may be left out. HSE06 often makes so wide a gap too narrow, by a few tenths of an eV or, in the widest, by over 2 eV, so levels may lie further from one edge or both than is given, and one just inside the true gap may be missed. The edges' error also passes into the formation energies of charged states, and of those with a shallow or localised carrier.", "The remaining notes are on the crystal's structure and ground state.", "The gap in r²SCAN+rVV10 is typically 20 to 30% too narrow, by our tests.", "With spin–orbit coupling a gap in r²SCAN+rVV10 is usually too narrow, so it needn't be nearer the real one than the gap without."], "caution": "Some of these results are doubtful; see the notes after them.", "values": {"host_band_gap_eV": 2.42, "stable_charges": [1, -1], "transition_levels": [{"charges": "+1/-1", "above_valence_band_eV": 1.21, "below_conduction_band_eV": 1.2}], "formation_energy_with_fermi_level_at_valence_band_top_eV": {"+1": 0.86, "-1": 3.28}, "formation_energy_with_fermi_level_in_mid_gap_eV": 2.07, "growth_for_these_energies": {"favours_the_defect": "most", "chemical_potentials_from_elements_at_0_K_eV": {"H": -0.71}, "in_equilibrium_with": ["H₂ gas at 1000 K and 1 bar"]}}, "structure": {"cell": {"a": 4.588, "b": 7.908, "c": 7.498}, "sites": [["Mg", "2a", 0, 0.1665, 0], ["Cd", "2b", 0.5, 0.3332, 0.4986], ["Te", "2a", 0, 0.1639, 0.6283], ["Te", "2b", 0.5, 0.3293, 0.1211]], "relaxed_in": "r²SCAN+rVV10", "starting_structure": "a calculated one from the Alexandria database"}, "ground_state": {"method": "r²SCAN+rVV10", "program": "our DFT code", "energy_above_hull_meV_per_atom": 4, "magnetic_order": "none"}, "notes_on_the_results": {"notes": ["Aligned by the mean electrostatic potential, HSE06's valence-band top lies 0.25 eV below r²SCAN+rVV10's, and its conduction-band bottom 0.11 eV above r²SCAN+rVV10's, whose gap is 2.06 eV with the supercell's settings. These values leave out spin–orbit coupling, which narrows the ground state's gap by 0.25 eV. Unless it is said below, a deep level stays put while those edges move, so its depth changes by that edge's shift.", "The level (+1/−1) takes more than one electron at once (negative U), and there the charge 0 lies 0.32 eV higher with its hole self-trapped (and its self-interaction taken out).", "At a charge of +1, it has 1 Te at 1.69 Å, and one Cd atom has moved 0.7 Å away from it. At a charge of −1, it has 2 Mg at 1.91 Å, and 2 Mg atoms have moved 0.7 to 0.8 Å towards it.", "The following capture's numbers are only for information, and aren't settled, since one of its two states is never stable. At a charge of 0 the defect can capture an electron from the conduction-band bottom, which frees 1.53 eV. The atoms then move, by 5.8 amu^½ Å in mass-weighted distance, and give 0.94 eV to phonons, so the emission peaks at 0.59 eV. Of that relaxation, 0.09 eV is the correction for the cell's size, mostly for the ions' polarisation beyond it. The motion and its forces are only those within the cell. By the forces that set off that motion, the phonons' mean energy is 56 meV, and so the Huang–Rhys factor is 17. That makes the band 0.54 eV wide at half its height in the cold, and 0.61 eV at 300 K. The two states' parabolas cross 0.09 eV up, which is the classical barrier to capture without light. Any error in HSE06's gap passes into these energies. This capture is at the level (0/−1), 0.89 eV above the valence-band top and 1.53 eV below the conduction-band bottom. That isn't among the levels above, since the state at a charge of 0 misses being stable by 0.32 eV where it comes nearest. In that state the hole traps itself. 34% of its orbital is on one Te, with 30% on one H nearby. The Te's 2 bonds to Mg, of 2.78 Å, lengthen by 0.04 Å, and its 2 bonds to Cd, of 2.80 Å, lengthen by 0.06 Å. At one H, the angle between its two bonds opens from 119° to 149°. Of the atoms that hold it, one H and one Te close from 3.20 to 2.52 Å.", "With the Fermi level at the valence-band top, the formation energy is 2.39 eV at a charge of 0. By these runs that charge is never stable.", "Another form of this crystal is 1 meV per atom lower, so this one may be unstable to a distortion that this supercell can't hold."]}, "run_times": {"this_property": ["Our DFT code, r²SCAN single point, 2 runs (8 atoms): 8 s (45 k-points) and 16 s (144 k-points) on 4 vCPUs (AMD EPYC).", "Our DFT code, r²SCAN single point with band energies, 3 runs (8 atoms): from 9 s (45 k-points, bands at 4 k-points) to 16 s (45 k-points, bands at 48 k-points) on 4 vCPUs (AMD EPYC), summing to 37 s.", "Our DFT code, HSE06 single point with band energies (8 atoms, 45 k-points, bands at 2 k-points): 67 s on 16 vCPUs (AMD EPYC).", "Our DFT code, r²SCAN DFPT Γ-point phonons, permittivity and Born charges with their ground state (8 atoms, 54 k-points, 128-point k-mesh for the density and further k-points of its own for the field's response): 78 s on 16 vCPUs (AMD EPYC).", "pydefect, finite-size charge corrections, 19 runs: 2 to 3 s each on 4 vCPUs, summing to 42 s.", "Its runs, timed or not, include those on the perfect crystal, and any on an element, but not those behind its hull of competing phases."]}}